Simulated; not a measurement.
{"formula": "Fe7Co", "space_group": "Im-3m", "property": "relaxed structure and formation energy", "method": {"name": "r²SCAN", "program": "dft", "known_error": "On magnetic metals in our tests, it missed measured formation enthalpies by 0.08 eV per atom and volumes by 2% on average. Its competing phases and elements may have used one too. Put on one zero, their energies agreed within 0.13 meV per atom in nine of ten, but about one magnetic run in fifty ended in another state."}, "notes": ["A learned potential took the relaxation's first steps, and DFT finished it. No distortion of lower symmetry was looked for, except any that an order of spins or orbitals brings, so the crystal may be unstable against one.", "The hull is built from a list of measured and predicted phases of these elements, in the same method. Most of those were relaxed by a learned potential and then loosely by DFT, which in a few left the potential's cell as it was.", "In our tests the cohesive energies of 22 transition metals missed by 0.4 eV per atom on average, and a compound carries its elements' errors in proportion.", "The states at the Fermi level are averaged over about 0.1 eV.", "A label such as Fe1 counts that element's sites, in the structure's order.", "The formation energy is relative to ferromagnetic bcc Fe and ferromagnetic fcc Co (lower in r²SCAN than its usual form).", "Our list of phases has no other structure of this formula, so none was compared.", "The relaxed crystal is itself among the listed phases, one from the Materials Project.", "r²SCAN puts the magnetic metals Cr, Fe and Co too low in energy beside many of their compounds, so one that has been made can seem unstable, most of all where that element is among its competing phases. In our tests, the formation energies of CoSb, Co₂P, Zr₂Co, HfCo₂, FeGe, FeSi and Cr₃Si lay about 0.1 to 0.2 eV per atom above measured ones, but those of Pt's alloys with Cr or Fe (CrPt₃, FePt, FePt₃ and Fe₃Pt) lay about as far below.", "r²SCAN can give a metal moments that are too large, or that the real one lacks, and can choose the wrong order."], "values": {"formation_energy_eV_per_atom": -0.06, "energy_above_hull_meV_per_atom": 8, "cohesive_energy_eV_per_atom": 4.73, "band_gap_eV": 0.0, "states_at_fermi_level_per_eV_per_atom": 0.74, "unenhanced_sommerfeld_coefficient_mJ_per_K2_per_mol_of_atoms": 1.76, "density_g_per_cm3": 8.09, "volume_Å3_per_atom": 11.54, "magnetic_order": "ferromagnetic", "kind_of_order_is_decided_in_this_method": true, "net_moment_μB_per_formula_unit": 20.19, "dimensions_of_bonding": 3, "is_polar": false, "nearest_neighbours_Å": {"Fe–Co": 2.47, "Fe–Fe": 2.47}, "neighbours": {"Fe1": "12 Fe (8 at 2.47 and 4 at 2.85 Å) and 2 Co at 2.85 Å", "Fe2": "12 Fe (6 at 2.47 and 6 at 2.85 Å) and 2 Co at 2.47 Å", "Co": "14 Fe (8 at 2.47 and 6 at 2.85 Å)"}, "lowest_mixture_of_other_formulas": [{"formula": "Fe4Co", "space_group": "I4/mmm", "share_of_atoms": 0.625, "formation_energy_eV_per_atom": -0.109, "structure_is_from": "Alexandria"}, {"formula": "Fe", "share_of_atoms": 0.375}], "energy_above_that_mixture_meV_per_atom": 8}, "structure": {"cell": {"a": 5.694}, "sites": [["Fe", "6b", 0, 0.5, 0.5], ["Fe", "8c", 0.25, 0.25, 0.25], ["Co", "2a", 0, 0, 0]], "relaxed_in": "r²SCAN", "before_relaxation": {"source": "a calculated one from the Materials Project", "space_group": "Im-3m", "cell": {"a": 5.686}, "sites": [["Fe", "6b", 0, 0.5, 0.5], ["Fe", "8c", 0.25, 0.25, 0.25], ["Co", "2a", 0, 0, 0]]}}, "run_times": {"relaxation_and_ground_state": ["r²SCAN single point, 11 runs: from 7 s (8 atoms, 8×8×8 k-mesh, light settings) to 70 s (16 atoms, 500 k-points, spin-polarised) on 4 vCPUs, summing to 4.7 min.", "r²SCAN relaxation, 2 runs (spin-polarised): 15 s (8 atoms, 8×8×8 k-mesh, 6 steps) and 4.1 min (16 atoms, 240 k-points, 7 steps) on 4 vCPUs (Intel Xeon).", "r²SCAN single point, 3 runs (8 atoms, 8×8×8 k-mesh, spin-polarised, light settings): 17 s to 3.6 min each on 4 vCPUs, summing to 6.4 min.", "r²SCAN single point (8 atoms, 8×8×8 k-mesh, spin-polarised, light settings): 29 s on one H100 GPU.", "r²SCAN single point, with its SCF unconverged (8 atoms, 8×8×8 k-mesh, spin-polarised, light settings): 4.9 min on 4 vCPUs (Intel Xeon 6975P-C).", "r²SCAN single point with band energies (8 atoms, 10×10×10 k-mesh, bands at 96 k-points, spin-polarised): 19 s on 4 vCPUs (Intel Xeon 6975P-C).", "Together these used 82 vCPU-minutes and 29 s of an H100."]}}